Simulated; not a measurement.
{"material": "HfGa₃ on 6H-SiC(0001)", "family": "contacts to silicon carbide", "design": {"semiconductor": "6H-SiC", "face": "(0001)", "contact": "HfGa3"}, "name": "HfGa₃ on 6H-SiC(0001)", "semiconductor": "6H-SiC", "semiconductor_face": "(0001)", "contact": "HfGa3", "contact_structure": "relaxed from COD 1522705", "contact_space_group": "I4/mmm", "spin": "none, so any magnetic order is left out", "terminating_element": null, "segregated_element": null, "method": "Periodic cells of alternating semiconductor and contact, each with two interfaces and its own orientation of the contact, which takes the strain. The learned potential PET-MAD chose each cell's endings and arrangement. Our DFT code then relaxed all but the semiconductor's middle in r²SCAN (PAW, 480 eV). A barrier joins r²SCAN's Fermi level to the bulk's HSE06 band edges through the electrostatic potential in that middle, with spin–orbit coupling in the valence edge. It is the named face's, and the interface energy is the mean of that face's and the opposite one's. The interface energy is against the bulk semiconductor and the strained contact, whose strain energy is the learned potential's, at the chemical potentials given, which are in the middle of any range that is left free, and against the pure element for any added atoms. That with no reservoir has each cell at the potentials that favour it least, of those that the two crystals allow. A relaxation has settled once its forces are under 0.12 eV/Å and the next step promises under 0.03 eV, or once they are under 0.35 eV/Å and two steps have gained under 0.03 eV.", "check_against_measurements": {"summary": "This method failed its comparison with measurements on such contacts. Against 8 published barriers of cleanly laid or reacted contacts on bare 6H-SiC, it was 0.39 eV off (root mean square), and 0.18 eV too high on average. Seven more, on oxygen-covered 3C-SiC, were 0.71 eV too low. Over all 15, the difference between two contacts was 0.51 eV off, which is worse than the 0.41 eV of predicting none, and had the right sign in only 12 of 23 pairs that differ by 0.2 eV or more. Most compounds, and interface energies, are unchecked. The calculated gaps are 0.11 to 0.14 eV under the measured ones in Hara's thesis (Kyoto University). So these values are this method's, and aren't known to be a real contact's.", "properties": {}}, "notes": ["on this polar face the barrier is rough, as the potential's slope in the semiconductor's middle is followed in a straight line to the face", "every interface is clean and at 0 K; the search lets the outer 3 to 4 Å of each crystal mix, which for a reactive metal can take up most or all of the contact, as that may be only 11 Å thick", "the search is short and can miss the lowest arrangement, and the barriers have no image lowering or band bending", "the k-mesh is shifted to leave out the zone's centre, so states at a band's very edge aren't sampled; a negative barrier means that the Fermi level lies in the band, and its size is rough", "VASP supplied the band edges' small steps from the k-mesh to the true extrema, and the spin–orbit shift", "the search could add or remove outer atoms, so the element that meets the contact needn't be the one that usually ends this face"], "electron_barrier_eV": 0.99, "hole_barrier_eV": 1.92, "hse06_band_gap_eV": 2.91, "interface_energy_J_per_m2": 1.66, "interface_energy_with_no_reservoir_J_per_m2": 2.15, "values_are": "means over the cells", "cells_without_a_result": 0, "barrier_standard_error_eV": 0.19, "barrier_standard_error_is": "from the 0.27 eV by which such a contact's cells usually scatter", "chemical_potentials_against_the_elements_eV": {"Si": -0.36, "C": -0.36, "Hf": -0.82, "Ga": -0.28}, "cells": [{"contact_face": "(001)", "contact_strains_percent": [1.5, -2.3], "area_angstrom2": 73.8, "formula": "C81Ga54Hf15Si81", "electron_barrier_eV": 1.15, "hole_barrier_eV": 1.76, "interface_energy_J_per_m2": 1.53, "rough_electron_barrier_at_the_opposite_face_eV": 1.81, "k_mesh": [6, 2, 1], "largest_force_eV_per_angstrom": 0.076, "relaxation_settled": true, "thickest_mixed_layer_angstrom": 0.0, "contact_atoms": 69, "contact_atoms_over_3.6_angstrom_from_the_semiconductors": 50, "structure_from_the_learned_potential": {"lattice_angstrom": [[0.0, 5.329, 0.0], [-13.845, -2.664, 0.0], [-5.507, -1.931, 38.63]], "species": ["Ga", "Ga", "Ga", "Ga", "Ga", "Hf", "Hf", "Hf", "Hf", "Hf", "Ga", "Ga", "Ga", "Ga", "Ga", "Ga", "Ga", "Ga", "Ga", "C", "C", "C", "C", "C", "C", "C", "C", "C", "Si", "Si", "Si", "Si", "Si", "Si", "Si", "Si", "Si", "C", "C", "C", "C", "C", "C", "C", "C", "C", "Si", "Si", "Si", "Si", "Si", "Si", "Si", "Si", "Si", "C", "C", "C", "C", "C", "C", "C", "C", "C", "Si", "Si", "Si", "Si", "Si", "Si", "Si", "Si", "Si", "C", "C", "C", "C", "C", "C", "C", "C", "C", "Si", "Si", "Si", "Si", "Si", "Si", "Si", "Si", "Si", "C", "C", "C", "C", "C", "C", "C", "C", "C", "Si", "Si", "Si", "Si", "Si", "Si", "Si", "Si", "Si", "C", "C", "C", "C", "C", "C", "C", "C", "C", "Si", "Si", "Si", "Si", "Si", "Si", "Si", "Si", "Si", "C", "C", "C", "C", "C", "C", "C", "C", "C", "Si", "Si", "Si", "Si", "Si", "Si", "Si", "Si", "Si", "C", "C", "C", "C", "C", "C", "C", "C", "C", "Si", "Si", "Si", "Si", "Si", "Si", "Si", "Si", "Si", "C", "C", "C", "C", "C", "C", "C", "C", "C", "Si", "Si", "Si", "Si", "Si", "Si", "Si", "Si", "Si", "Ga", "Ga", "Ga", "Ga", "Ga", "Ga", "Ga", "Ga", "Ga", "Ga", "Ga", "Hf", "Hf", "Hf", "Hf", "Ga", "Hf", "Ga", "Ga", "Ga", "Ga", "Ga", "Ga", "Ga", "Ga", "Ga", "Ga", "Ga", "Ga", "Ga", "Hf", "Hf", "Hf", "Hf", "Hf", "Ga", "Ga", "Ga", "Ga", "Ga", "Ga", "Ga", "Ga", "Ga", "Ga", "Ga", "Ga", "Ga", "Ga", "Ga"], "cartesian_positions_angstrom": [[-8.066, -0.344, -14.938], [-5.277, 2.248, -14.356], [-2.518, -0.438, -14.945], [-13.587, -0.347, -14.466], [-10.81, 2.204, -14.303], [-10.818, -0.475, -14.623], [-13.596, 2.328, -14.623], [-8.044, 2.321, -14.613], [-2.517, 2.223, -14.59], [-5.296, -0.421, -14.573], [-12.288, -1.78, -12.404], [-9.234, -1.726, -12.397], [-1.448, 0.846, -12.399], [-0.272, 3.676, -12.324], [-7.476, 0.827, -12.396], [-6.462, 3.611, -12.364], [-3.291, 3.647, -12.386], [-4.244, 0.842, -12.346], [-10.628, 0.675, -12.258], [-12.303, -1.78, -10.386], [-0.024, 3.549, -10.358], [-9.24, -1.783, -10.37], [-7.666, 0.874, -10.378], [-10.759, 0.875, -10.328], [-3.106, 3.568, -10.368], [-1.524, 0.892, -10.37], [-4.584, 0.902, -10.362], [-6.176, 3.55, -10.364], [-12.314, 1.772, -9.786], [-9.209, 1.772, -9.777], [-10.769, -0.91, -9.751], [-3.062, 1.791, -9.77], [-4.635, -0.879, -9.777], [0.001, 1.772, -9.774], [-1.564, 4.451, -9.764], [-7.702, -0.892, -9.759], [-6.135, 1.778, -9.786], [-12.312, 1.773, -7.883], [-9.223, 1.772, -7.875], [-10.771, -0.896, -7.864], [-13.843, -0.89, -7.875], [-3.07, 1.783, -7.87], [-1.546, 4.442, -7.868], [-4.624, -0.883, -7.874], [-7.697, -0.891, -7.864], [-6.148, 1.776, -7.878], [-10.768, 2.656, -7.244], [-12.309, -0.002, -7.242], [-13.848, 2.663, -7.243], [-9.232, -0.004, -7.237], [-3.084, 0.004, -7.242], [-4.614, 2.668, -7.244], [-7.687, 2.661, -7.241], [-1.536, 2.666, -7.239], [-6.158, 0.002, -7.24], [-12.308, -0.0, -5.345], [-9.233, -0.001, -5.342], [-10.77, 2.662, -5.346], [-6.156, 0.001, -5.342], [-7.693, 2.663, -5.344], [-3.079, 0.003, -5.343], [-4.617, 2.667, -5.345], [-0.001, -0.0, -5.346], [-1.538, 2.665, -5.342], [-0.001, 1.776, -4.722], [-10.77, -0.89, -4.723], [-12.308, 1.775, -4.722], [-7.693, -0.889, -4.722], [-9.231, 1.775, -4.722], [-4.616, 4.443, -4.722], [-6.154, 1.777, -4.722], [-1.54, 4.442, -4.723], [-3.079, 1.779, -4.722], [0.0, 1.776, -2.831], [-10.768, -0.888, -2.831], [-12.307, 1.776, -2.831], [-7.692, -0.888, -2.831], [-9.23, 1.776, -2.831], [-4.615, 4.441, -2.831], [-6.153, 1.776, -2.831], [-1.538, 4.441, -2.831], [-3.077, 1.776, -2.831], [-1.538, 0.888, -2.204], [-12.307, -1.776, -2.204], [0.0, 3.553, -2.204], [-9.23, -1.776, -2.204], [-10.768, 0.888, -2.204], [-6.153, 3.553, -2.204], [-7.692, 0.888, -2.204], [-3.077, 3.553, -2.204], [-4.615, 0.888, -2.204], [-1.538, 0.888, -0.317], [-12.307, -1.776, -0.317], [0.0, 3.553, -0.317], [-9.23, -1.776, -0.317], [-10.768, 0.888, -0.317], [-6.153, 3.553, -0.317], [-7.692, 0.888, -0.317], [-3.077, 3.553, -0.317], [-4.615, 0.888, -0.317], [-12.307, 0.0, 0.314], [-9.23, 0.0, 0.314], [-10.768, 2.664, 0.314], [-6.153, 0.0, 0.314], [-7.692, 2.664, 0.314], [-3.077, 0.0, 0.314], [-4.615, 2.664, 0.314], [0.0, 0.0, 0.314], [-1.538, 2.664, 0.314], [-12.307, 0.0, 2.206], [-9.23, 0.0, 2.206], [-10.768, 2.664, 2.206], [-6.153, 0.0, 2.206], [-7.692, 2.664, 2.206], [-3.077, 0.0, 2.206], [-4.615, 2.664, 2.206], [0.0, 0.0, 2.206], [-1.538, 2.664, 2.206], [-1.538, 0.888, 2.831], [-12.307, -1.776, 2.831], [0.0, 3.553, 2.831], [-9.23, -1.776, 2.831], [-10.768, 0.888, 2.831], [-6.153, 3.553, 2.831], [-7.692, 0.888, 2.831], [-3.077, 3.553, 2.831], [-4.615, 0.888, 2.831], [-1.538, 0.89, 4.721], [-12.306, -1.777, 4.725], [0.002, 3.554, 4.722], [-9.231, -1.777, 4.725], [-10.768, 0.886, 4.724], [-6.153, 3.555, 4.721], [-7.692, 0.89, 4.722], [-3.075, 3.553, 4.719], [-4.615, 0.889, 4.719], [0.001, 1.778, 5.346], [-10.768, -0.889, 5.354], [-12.304, 1.775, 5.35], [-7.693, -0.887, 5.345], [-9.232, 1.775, 5.35], [-4.613, 4.442, 5.342], [-6.154, 1.778, 5.342], [-1.537, 4.442, 5.343], [-3.078, 1.777, 5.343], [-1.534, 4.443, 7.232], [-6.158, 1.78, 7.232], [-4.609, 4.444, 7.232], [-3.083, 1.78, 7.234], [-13.846, -0.886, 7.241], [-7.691, -0.885, 7.239], [-12.302, 1.774, 7.245], [-9.235, 1.774, 7.246], [-10.768, -0.887, 7.254], [-13.841, 2.664, 7.859], [-6.146, 0.002, 7.854], [-1.545, 2.666, 7.857], [-7.697, 2.666, 7.858], [-3.069, 0.005, 7.859], [-4.623, 2.67, 7.86], [-10.769, 2.666, 7.878], [-12.309, -0.002, 7.881], [-9.227, -0.001, 7.88], [-6.127, -0.001, 9.746], [-13.833, 2.656, 9.751], [-1.566, 2.661, 9.752], [-7.709, 2.66, 9.752], [-4.646, 2.672, 9.764], [-3.05, 0.007, 9.762], [-10.772, 2.665, 9.788], [-12.32, -0.01, 9.797], [-9.215, -0.007, 9.795], [-1.514, 4.43, 10.387], [-6.182, 1.765, 10.38], [-0.04, 1.746, 10.404], [-3.112, 1.78, 10.397], [-7.65, -0.912, 10.401], [-4.584, 4.449, 10.396], [-12.31, 1.776, 10.408], [-9.233, 1.778, 10.407], [-10.766, -0.899, 10.44], [-0.935, 1.658, 12.779], [-6.808, -1.018, 12.773], [-1.276, 4.26, 12.82], [-4.036, 4.394, 12.809], [-6.484, 1.625, 12.807], [-3.632, 1.764, 12.827], [-12.093, -0.989, 12.852], [-12.145, 1.648, 12.836], [-9.413, 1.654, 12.833], [-9.526, -0.98, 12.85], [-13.556, -2.354, 14.723], [-5.259, 2.997, 14.984], [-2.47, 0.328, 14.987], [-8.035, 0.328, 15.004], [-13.545, 0.33, 15.01], [-8.038, 2.979, 14.737], [-10.795, 2.959, 15.053], [-5.249, 0.333, 14.922], [-2.477, 2.99, 15.246], [-10.791, 0.293, 15.292], [-1.074, 1.656, 17.275], [-12.215, 1.669, 17.283], [-6.652, 1.688, 17.238], [-3.896, 4.317, 17.268], [-9.356, -1.038, 17.284], [-1.072, 4.361, 17.271], [-12.216, -1.03, 17.291], [-6.637, -0.988, 17.24], [-3.904, 1.623, 17.264], [-9.367, 1.67, 17.282], [-5.252, 0.33, 19.506], [-2.488, 2.989, 19.506], [-10.786, 0.324, 19.528], [-8.017, 2.99, 19.518], [-13.562, -2.332, 19.521], [-2.487, 0.327, 19.519], [-13.559, 0.331, 19.547], [-8.018, 0.326, 19.508], [-5.253, 2.993, 19.508], [-10.79, 2.989, 19.461], [-3.872, 1.66, 21.795], [-1.145, 4.304, 21.736], [-9.451, 1.61, 21.765], [-6.599, -0.972, 21.741], [-12.132, -0.958, 21.766], [-3.866, 4.316, 21.76], [-1.164, 1.694, 21.757], [-9.445, -1.008, 21.761], [-6.59, 1.644, 21.75], [-12.14, 1.668, 21.758]]}, "structure_relaxed_in_r2scan": {"lattice_angstrom": [[0.0, 5.329, 0.0], [-13.845, -2.664, 0.0], [-5.508, -1.844, 38.703]], "species": ["Ga", "Ga", "Ga", "Ga", "Ga", "Hf", "Hf", "Hf", "Hf", "Hf", "Ga", "Ga", "Ga", "Ga", "Ga", "Ga", "Ga", "Ga", "Ga", "C", "C", "C", "C", "C", "C", "C", "C", "C", "Si", "Si", "Si", "Si", "Si", "Si", "Si", "Si", "Si", "C", "C", "C", "C", "C", "C", "C", "C", "C", "Si", "Si", "Si", "Si", "Si", "Si", "Si", "Si", "Si", "C", "C", "C", "C", "C", "C", "C", "C", "C", "Si", "Si", "Si", "Si", "Si", "Si", "Si", "Si", "Si", "C", "C", "C", "C", "C", "C", "C", "C", "C", "Si", "Si", "Si", "Si", "Si", "Si", "Si", "Si", "Si", "C", "C", "C", "C", "C", "C", "C", "C", "C", "Si", "Si", "Si", "Si", "Si", "Si", "Si", "Si", "Si", "C", "C", "C", "C", "C", "C", "C", "C", "C", "Si", "Si", "Si", "Si", "Si", "Si", "Si", "Si", "Si", "C", "C", "C", "C", "C", "C", "C", "C", "C", "Si", "Si", "Si", "Si", "Si", "Si", "Si", "Si", "Si", "C", "C", "C", "C", "C", "C", "C", "C", "C", "Si", "Si", "Si", "Si", "Si", "Si", "Si", "Si", "Si", "C", "C", "C", "C", "C", "C", "C", "C", "C", "Si", "Si", "Si", "Si", "Si", "Si", "Si", "Si", "Si", "Ga", "Ga", "Ga", "Ga", "Ga", "Ga", "Ga", "Ga", "Ga", "Ga", "Ga", "Hf", "Hf", "Hf", "Hf", "Ga", "Hf", "Ga", "Ga", "Ga", "Ga", "Ga", "Ga", "Ga", "Ga", "Ga", "Ga", "Ga", "Ga", "Ga", "Hf", "Hf", "Hf", "Hf", "Hf", "Ga", "Ga", "Ga", "Ga", "Ga", "Ga", "Ga", "Ga", "Ga", "Ga", "Ga", "Ga", "Ga", "Ga", "Ga"], "cartesian_positions_angstrom": [[-8.048, -0.333, -14.459], [-5.282, 2.176, -14.387], [-2.497, -0.51, -14.476], [-13.58, -0.325, -14.403], [-10.816, 2.086, -14.383], [-10.812, -0.592, -14.607], [-13.595, 2.351, -14.606], [-8.029, 2.341, -14.599], [-2.526, 2.15, -14.604], [-5.258, -0.492, -14.597], [-12.272, -1.797, -12.391], [-9.286, -1.804, -12.388], [-1.419, 0.97, -12.38], [-0.117, 3.79, -12.294], [-7.56, 1.085, -12.31], [-6.331, 3.67, -12.368], [-3.27, 3.406, -12.343], [-4.4, 0.728, -12.345], [-10.74, 0.627, -12.272], [-12.299, -1.774, -10.377], [-0.015, 3.553, -10.349], [-9.241, -1.775, -10.374], [-7.672, 0.886, -10.35], [-10.764, 0.884, -10.336], [-3.101, 3.554, -10.36], [-1.523, 0.89, -10.375], [-4.591, 0.889, -10.366], [-6.173, 3.555, -10.373], [-12.31, 1.783, -9.768], [-9.222, 1.783, -9.766], [-10.769, -0.901, -9.745], [-3.065, 1.773, -9.762], [-4.63, -0.887, -9.763], [0.006, 1.773, -9.772], [-1.556, 4.448, -9.766], [-7.701, -0.893, -9.767], [-6.133, 1.784, -9.772], [-12.306, 1.776, -7.874], [-9.23, 1.774, -7.872], [-10.77, -0.889, -7.858], [-13.843, -0.89, -7.874], [-3.07, 1.776, -7.869], [-1.545, 4.441, -7.871], [-4.624, -0.888, -7.87], [-7.693, -0.891, -7.871], [-6.145, 1.779, -7.874], [-10.768, 2.664, -7.239], [-12.311, -0.001, -7.241], [-13.846, 2.664, -7.244], [-9.227, -0.002, -7.241], [-3.081, -0.002, -7.243], [-4.61, 2.666, -7.242], [-7.69, 2.662, -7.244], [-1.536, 2.664, -7.242], [-6.157, 0.002, -7.241], [-12.307, -0.001, -5.345], [-9.231, -0.003, -5.345], [-10.768, 2.661, -5.344], [-6.155, 0.003, -5.344], [-7.691, 2.663, -5.346], [-3.079, 0.0, -5.347], [-4.612, 2.665, -5.345], [0.0, -0.001, -5.346], [-1.537, 2.666, -5.345], [-0.0, 1.776, -4.722], [-10.769, -0.89, -4.722], [-12.307, 1.774, -4.722], [-7.691, -0.889, -4.722], [-9.23, 1.773, -4.723], [-4.616, 4.442, -4.722], [-6.152, 1.779, -4.721], [-1.539, 4.442, -4.722], [-3.075, 1.776, -4.722], [0.0, 1.776, -2.831], [-10.768, -0.888, -2.831], [-12.307, 1.776, -2.831], [-7.692, -0.888, -2.831], [-9.23, 1.776, -2.831], [-4.615, 4.441, -2.831], [-6.153, 1.776, -2.831], [-1.538, 4.441, -2.831], [-3.077, 1.776, -2.831], [-1.538, 0.888, -2.204], [-12.307, -1.776, -2.204], [0.0, 3.553, -2.204], [-9.23, -1.776, -2.204], [-10.768, 0.888, -2.204], [-6.153, 3.553, -2.204], [-7.692, 0.888, -2.204], [-3.077, 3.553, -2.204], [-4.615, 0.888, -2.204], [-1.538, 0.888, -0.317], [-12.307, -1.776, -0.317], [0.0, 3.553, -0.317], [-9.23, -1.776, -0.317], [-10.768, 0.888, -0.317], [-6.153, 3.553, -0.317], [-7.692, 0.888, -0.317], [-3.077, 3.553, -0.317], [-4.615, 0.888, -0.317], [-12.307, 0.0, 0.314], [-9.23, 0.0, 0.314], [-10.768, 2.664, 0.314], [-6.153, 0.0, 0.314], [-7.692, 2.664, 0.314], [-3.077, 0.0, 0.314], [-4.615, 2.664, 0.314], [0.0, 0.0, 0.314], [-1.538, 2.664, 0.314], [-12.307, 0.0, 2.206], [-9.23, 0.0, 2.206], [-10.768, 2.664, 2.206], [-6.153, 0.0, 2.206], [-7.692, 2.664, 2.206], [-3.077, 0.0, 2.206], [-4.615, 2.664, 2.206], [0.0, 0.0, 2.206], [-1.538, 2.664, 2.206], [-1.538, 0.888, 2.831], [-12.307, -1.776, 2.831], [0.0, 3.553, 2.831], [-9.23, -1.776, 2.831], [-10.768, 0.888, 2.831], [-6.153, 3.553, 2.831], [-7.692, 0.888, 2.831], [-3.077, 3.553, 2.831], [-4.615, 0.888, 2.831], [-1.536, 0.895, 4.721], [-12.304, -1.774, 4.729], [0.004, 3.557, 4.721], [-9.232, -1.774, 4.728], [-10.769, 0.892, 4.725], [-6.156, 3.56, 4.72], [-7.695, 0.893, 4.72], [-3.075, 3.558, 4.717], [-4.617, 0.894, 4.717], [0.003, 1.783, 5.348], [-10.768, -0.882, 5.356], [-12.305, 1.777, 5.353], [-7.694, -0.881, 5.347], [-9.232, 1.777, 5.351], [-4.612, 4.446, 5.336], [-6.157, 1.782, 5.336], [-1.535, 4.446, 5.338], [-3.079, 1.781, 5.337], [-1.532, 4.448, 7.225], [-6.158, 1.784, 7.222], [-4.609, 4.449, 7.221], [-3.083, 1.784, 7.222], [-13.844, -0.879, 7.244], [-7.691, -0.88, 7.241], [-12.304, 1.776, 7.252], [-9.234, 1.776, 7.249], [-10.768, -0.88, 7.26], [-13.842, 2.67, 7.867], [-6.142, 0.008, 7.851], [-1.55, 2.672, 7.853], [-7.695, 2.67, 7.863], [-3.067, 0.008, 7.85], [-4.625, 2.674, 7.849], [-10.768, 2.67, 7.881], [-12.311, 0.002, 7.894], [-9.224, 0.002, 7.889], [-6.118, 0.008, 9.741], [-13.838, 2.665, 9.761], [-1.575, 2.673, 9.744], [-7.701, 2.665, 9.757], [-4.642, 2.68, 9.742], [-3.053, 0.014, 9.744], [-10.77, 2.663, 9.788], [-12.326, -0.008, 9.827], [-9.206, -0.005, 9.818], [-1.524, 4.437, 10.389], [-6.171, 1.772, 10.384], [-0.071, 1.761, 10.41], [-3.123, 1.786, 10.376], [-7.621, -0.904, 10.404], [-4.573, 4.451, 10.377], [-12.311, 1.785, 10.427], [-9.228, 1.786, 10.421], [-10.761, -0.898, 10.436], [-0.81, 1.725, 12.804], [-6.926, -0.944, 12.8], [-1.238, 4.39, 12.812], [-4.088, 4.35, 12.785], [-6.473, 1.736, 12.804], [-3.623, 1.694, 12.787], [-12.055, -0.983, 12.986], [-12.212, 1.717, 12.866], [-9.352, 1.713, 12.864], [-9.554, -0.984, 12.955], [-13.557, -2.259, 15.038], [-5.251, 3.035, 15.013], [-2.475, 0.372, 15.016], [-8.032, 0.408, 15.041], [-13.546, 0.418, 15.05], [-8.016, 3.064, 15.034], [-10.787, 2.954, 15.113], [-5.253, 0.372, 14.881], [-2.475, 3.038, 14.922], [-10.79, 0.306, 15.106], [-1.085, 1.726, 17.315], [-12.176, 1.696, 17.357], [-6.623, 1.716, 17.315], [-3.871, 4.351, 17.292], [-9.411, -0.964, 17.348], [-1.11, 4.382, 17.321], [-12.166, -0.966, 17.353], [-6.638, -0.941, 17.305], [-3.866, 1.683, 17.289], [-9.396, 1.699, 17.351], [-5.249, 0.371, 19.566], [-2.476, 3.04, 19.573], [-10.786, 0.378, 19.591], [-8.01, 3.035, 19.579], [-13.557, -2.294, 19.586], [-2.482, 0.373, 19.559], [-13.556, 0.374, 19.608], [-8.014, 0.371, 19.602], [-5.241, 3.037, 19.553], [-10.785, 3.039, 19.606], [-3.86, 1.707, 21.85], [-1.087, 4.363, 21.82], [-9.387, 1.679, 21.838], [-6.646, -0.945, 21.816], [-12.174, -0.938, 21.85], [-3.867, 4.372, 21.809], [-1.106, 1.699, 21.857], [-9.421, -0.984, 21.838], [-6.61, 1.717, 21.848], [-12.15, 1.726, 21.832]]}}, {"contact_face": "(110)", "contact_strains_percent": [2.3, -2.3], "area_angstrom2": 24.6, "formula": "C27Ga16Hf8Si27", "electron_barrier_eV": 0.84, "hole_barrier_eV": 2.07, "interface_energy_J_per_m2": 1.79, "rough_electron_barrier_at_the_opposite_face_eV": 0.69, "k_mesh": [6, 6, 1], "largest_force_eV_per_angstrom": 0.058, "relaxation_settled": true, "thickest_mixed_layer_angstrom": 0.0, "contact_atoms": 24, "contact_atoms_over_3.6_angstrom_from_the_semiconductors": 18, "structure_from_the_learned_potential": {"lattice_angstrom": [[0.0, 5.329, 0.0], [-4.615, -2.664, 0.0], [-0.663, 1.345, 39.498]], "species": ["Ga", "Hf", "Ga", "Ga", "Ga", "Hf", "Hf", "C", "C", "C", "Si", "Si", "Si", "C", "C", "C", "Si", "Si", "Si", "C", "C", "C", "Si", "Si", "Si", "C", "C", "C", "Si", "Si", "Si", "C", "C", "C", "Si", "Si", "Si", "C", "C", "C", "Si", "Si", "Si", "C", "C", "C", "Si", "Si", "Si", "C", "C", "C", "Si", "Si", "Si", "C", "C", "C", "Si", "Si", "Si", "Hf", "Ga", "Hf", "Ga", "Ga", "Hf", "Ga", "Ga", "Ga", "Ga", "Hf", "Ga", "Ga", "Ga", "Hf", "Ga", "Ga"], "cartesian_positions_angstrom": [[-1.613, 2.669, -15.384], [-3.923, 1.335, -15.402], [-1.65, 0.05, -14.287], [-3.901, -1.256, -14.229], [-4.495, 2.266, -12.595], [-1.602, 2.639, -12.47], [-3.079, 0.003, -11.924], [-1.587, 0.916, -10.421], [-3.032, -1.752, -10.411], [-0.008, 3.499, -10.392], [-0.04, 1.729, -9.765], [-3.092, 1.827, -9.751], [-1.495, 4.433, -9.75], [-4.616, -0.902, -7.876], [-3.087, 1.78, -7.869], [-1.53, -0.881, -7.868], [-3.079, -0.002, -7.245], [-1.538, 2.663, -7.237], [-4.616, -2.665, -7.218], [-3.079, -0.0, -5.352], [-0.001, -0.0, -5.337], [-1.539, 2.664, -5.349], [-0.0, 1.778, -4.716], [-1.541, 4.44, -4.717], [-3.076, 1.775, -4.717], [0.0, 1.776, -2.831], [-1.538, 4.441, -2.831], [-3.077, 1.776, -2.831], [-1.538, 0.888, -2.204], [-3.077, -1.776, -2.204], [0.0, 3.553, -2.204], [-1.538, 0.888, -0.317], [-3.077, -1.776, -0.317], [0.0, 3.553, -0.317], [-3.077, 0.0, 0.314], [0.0, 0.0, 0.314], [-1.538, 2.664, 0.314], [-3.077, 0.0, 2.206], [0.0, 0.0, 2.206], [-1.538, 2.664, 2.206], [-1.538, 0.888, 2.831], [-3.077, -1.776, 2.831], [0.0, 3.553, 2.831], [-1.538, 0.887, 4.723], [-3.079, -1.775, 4.723], [0.001, 3.556, 4.723], [-0.004, 1.782, 5.346], [-1.54, 4.436, 5.346], [-3.071, 1.778, 5.345], [-0.006, 1.785, 7.242], [-3.067, 1.779, 7.241], [-1.541, 4.432, 7.243], [-4.613, 2.666, 7.829], [-3.077, 0.002, 7.86], [-1.539, 2.664, 7.903], [-4.616, 2.668, 9.7], [-3.081, 0.006, 9.755], [-1.545, 2.664, 9.842], [-1.516, -0.828, 10.394], [-4.573, -0.941, 10.411], [-3.148, 1.77, 10.421], [-1.526, 2.655, 12.364], [-2.887, -0.218, 12.713], [-4.545, 2.66, 12.992], [-4.607, 0.009, 14.652], [-2.266, 1.357, 14.67], [-2.272, 4.014, 15.776], [-4.567, 2.665, 15.825], [-4.578, 0.011, 17.267], [-2.269, 1.339, 17.269], [-2.251, 3.977, 18.549], [-4.577, 2.676, 18.6], [-2.263, 1.337, 19.941], [-4.574, 0.001, 19.949], [-4.541, 2.617, 21.352], [-2.271, 4.011, 21.311], [-4.576, 0.004, 22.632], [-2.253, 1.338, 22.612]]}, "structure_relaxed_in_r2scan": {"lattice_angstrom": [[0.0, 5.329, 0.0], [-4.615, -2.664, 0.0], [-0.681, 1.329, 39.451]], "species": ["Ga", "Hf", "Ga", "Ga", "Ga", "Hf", "Hf", "C", "C", "C", "Si", "Si", "Si", "C", "C", "C", "Si", "Si", "Si", "C", "C", "C", "Si", "Si", "Si", "C", "C", "C", "Si", "Si", "Si", "C", "C", "C", "Si", "Si", "Si", "C", "C", "C", "Si", "Si", "Si", "C", "C", "C", "Si", "Si", "Si", "C", "C", "C", "Si", "Si", "Si", "C", "C", "C", "Si", "Si", "Si", "Hf", "Ga", "Hf", "Ga", "Ga", "Hf", "Ga", "Ga", "Ga", "Ga", "Hf", "Ga", "Ga", "Ga", "Hf", "Ga", "Ga"], "cartesian_positions_angstrom": [[-1.632, 2.705, -15.37], [-3.916, 1.325, -15.356], [-1.636, 0.043, -14.285], [-3.897, -1.26, -14.223], [-4.487, 2.278, -12.612], [-1.619, 2.642, -12.438], [-3.066, 0.005, -11.928], [-1.58, 0.922, -10.416], [-3.029, -1.751, -10.396], [-0.013, 3.501, -10.384], [-0.034, 1.738, -9.764], [-3.09, 1.825, -9.759], [-1.499, 4.436, -9.753], [-4.614, -0.904, -7.872], [-3.089, 1.78, -7.87], [-1.528, -0.88, -7.867], [-3.078, -0.001, -7.247], [-1.538, 2.663, -7.244], [-4.615, -2.665, -7.22], [-3.077, -0.0, -5.351], [0.0, -0.001, -5.336], [-1.538, 2.664, -5.35], [0.001, 1.777, -4.717], [-1.54, 4.44, -4.718], [-3.076, 1.775, -4.717], [0.0, 1.776, -2.831], [-1.538, 4.441, -2.831], [-3.077, 1.776, -2.831], [-1.538, 0.888, -2.204], [-3.077, -1.776, -2.204], [0.0, 3.553, -2.204], [-1.538, 0.888, -0.317], [-3.077, -1.776, -0.317], [0.0, 3.553, -0.317], [-3.077, 0.0, 0.314], [0.0, 0.0, 0.314], [-1.538, 2.664, 0.314], [-3.077, 0.0, 2.206], [0.0, 0.0, 2.206], [-1.538, 2.664, 2.206], [-1.538, 0.888, 2.831], [-3.077, -1.776, 2.831], [0.0, 3.553, 2.831], [-1.535, 0.886, 4.72], [-3.078, -1.776, 4.72], [0.003, 3.556, 4.72], [-0.003, 1.783, 5.347], [-1.539, 4.435, 5.347], [-3.068, 1.777, 5.346], [-0.003, 1.786, 7.239], [-3.062, 1.777, 7.237], [-1.539, 4.431, 7.239], [-4.609, 2.665, 7.824], [-3.073, 0.0, 7.87], [-1.537, 2.664, 7.911], [-4.603, 2.66, 9.681], [-3.07, -0.007, 9.76], [-1.538, 2.66, 9.853], [-1.492, -0.822, 10.402], [-4.565, -0.958, 10.42], [-3.155, 1.749, 10.443], [-1.523, 2.681, 12.352], [-2.92, -0.249, 12.784], [-4.587, 2.653, 12.951], [-4.628, 0.025, 14.645], [-2.267, 1.373, 14.644], [-2.268, 4.027, 15.745], [-4.589, 2.708, 15.793], [-4.575, 0.004, 17.258], [-2.274, 1.34, 17.256], [-2.267, 3.993, 18.523], [-4.576, 2.66, 18.575], [-2.268, 1.325, 19.909], [-4.585, 0.002, 19.923], [-4.574, 2.644, 21.326], [-2.27, 3.986, 21.286], [-4.582, -0.013, 22.592], [-2.274, 1.329, 22.562]]}}], "notes_on_the_results": {"notes": ["the search could add or remove atoms at the chemical potentials given, as if from a reservoir, and the interface energy includes what that gained; had the two crystals been their only source, with pure elements left over, the same cells would give 2.15 J/m², or less if those elements reacted in turn"]}, "run_times": ["structure search with the learned potential PET-MAD, 3 runs (78 to 231 atoms): 261 to 1,149 s each on 16 vCPUs (AMD EPYC, Intel Xeon).", "r²SCAN relaxation in our DFT code, 2 runs (78 to 231 atoms): 156 to 1,469 s each on 16 vCPUs (AMD EPYC).", "r²SCAN single point in our DFT code (231 atoms): 2,955 s on 16 vCPUs (AMD EPYC).", "r²SCAN single point in our DFT code (78 atoms): 53 s on 16 vCPUs (AMD EPYC)."]}